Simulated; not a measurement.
{"title": "Diffusion of In through ordered TiTaN₂, by N vacancies", "series": ["Guests in ordered TiTaN₂, on the N site", "In in conducting nitrides, on a non-metal's site"], "method": "Plane-wave PAW DFT in our DFT code, in a neutral periodic cell of the ideal crystal, of fixed size, at 0 K, with no zero-point energy or spin–orbit coupling. The learned potential PET-OMat-S 1.0 proposed starting structures, and gives none of the values. r²SCAN relaxed them with quicker settings: a 2×2×2 k-mesh, a smearing of 0.2 eV, coarser grids, larger cores for a host's late metals, and plane waves that fade out around 390 eV. r²SCAN's energies are single points at those structures, on a 6×6×6 mesh (interpolated from a coarser one) with that cutoff at 510 eV and a search for lower electronic and magnetic states, and are extrapolated from a smearing of 0.1 eV to none. PBEsol, RPBE and optB86b-vdW gave single points on the coarse mesh, with spin only where r²SCAN has moments and with those structures stretched to each one's own lattice, and take r²SCAN's correction for the mesh. Tantalum has 13 valence electrons.", "search": "The potential found 24 forms and tried 91 paths between them. r²SCAN then made 21 relaxations, screened the saddles that could matter by single points, and made 13 climbing-image elastic bands, from bent starts. No saddle's vibrations were calculated. The search allows one vacancy, within 5.5 Å of the guest, and at most one host atom on a wrong site, so it leaves out clusters of vacancies. This is diffusion through the perfect lattice, while in a real film grain boundaries are often much faster.", "definitions": "The migration barrier is the highest saddle of the lowest path found on which the guest can travel without end, over the defect's lowest form. The pair has to travel as a whole, so the vacancy must also get round the guest, or leave it and come back. A binding energy is positive where the two attract. The activation energies are the highest saddle over the lone guest on its site, with and without the cost of making the vacancy, and hold at low temperature while few guests are paired. But where a vacancy costs less than the binding energy, most guests on these sites are paired in equilibrium, so the one with equilibrium vacancies counts from the pair, and equals the migration barrier. Clusters aren't allowed for. A guest that prefers another sort of site has to pay that difference too. A removed host atom joins its own pure element (hexagonal close-packed Ti; body-centred cubic Ta; N₂ gas), so energies for different sites aren't for one equilibrium. A relaxation volume is by how much the defect would swell the crystal at a fixed shape (which the bulk modulus also assumes), and directions are on the conventional cell's three axes.", "known_errors": "Against measurements, the main method's activation energies with equilibrium vacancies, taken at a pure element's chemical potential or midway between the two and not at these records' narrower limits, were 51% off on average (2.25 eV, and at worst 101% too high, for Mo in MoSi₂) for 10 cases in TiC, ZrC, NbC, NiAl, MoSi₂, TiSi₂, CoSi₂ and TiN, and 9 were too high. That misses our mark for the values. The other functionals erred alike. The cell's size and the search's limits explain a part. The rest, which wasn't tested, is probably that real samples are off stoichiometry, and diffuse by clusters of defects or along boundaries. So diffusion in a real film may be many decades faster. The barrier wasn't checked apart from the other terms. In tests, a final mesh 1.6 times as dense moved 9 barriers by 0.01 eV on average (0.4% of their size, and 0.03 eV at most), and 21 vacancies' formation energies by 0.03 eV on average (1.4% of their size, and 0.13 eV at most). Cells of twice the size moved 14 barriers by 0.09 eV on average (3.0% of their size, and 0.39 eV at most), and 12 vacancies' formation energies by 0.07 eV on average (2.3% of their size, and 0.29 eV at most). VASP in our DFT code's place moved 7 barriers by 0.01 eV on average (0.3% of their size, and 0.02 eV at most), and 4 vacancies' formation energies by 0.01 eV on average (0.3% of their size, and 0.02 eV at most). The search can miss a lower path or form. Of 53 routes that a test searched again, twice as hard and with other potentials, 4 ended with a saddle or a resting form over 0.1 eV lower, and 2 with one that much higher, by up to 23% of the barrier. Binding energies are less sure in proportion. The denser mesh moved 7 of them by 0.03 eV on average (9% of their size, and 0.06 eV at most), and the larger cells moved 10 by 0.04 eV (10%, and 0.14 eV at most).", "host": {"name": "ordered TiTaN₂", "structure": "rock salt with its two metals in the γ-LiFeO₂ order, as a model of the random alloy", "space_group": "I4_1/amd (141)", "r²SCAN lattice constants, Å": [4.319, 4.319, 8.647], "r²SCAN bulk modulus, GPa": 322, "supercell": "128 sites, at least 12.22 Å from their images", "formation energy, eV per atom": {"r²SCAN": -1.5, "PBEsol": -1.53, "RPBE": -1.12, "optB86b-vdW": -1.53}, "r²SCAN mean Bader charges, e": {"Ti": 1.74, "Ta": 2.06, "N": -1.9}}, "values": {"migration barrier, eV": {"r²SCAN": 2.29, "PBEsol": 2.34, "RPBE": 2.09, "optB86b-vdW": 2.32}, "vacancy's formation energy, eV": {"against pure N": {"r²SCAN": 1.84, "PBEsol": 2.62, "RPBE": 1.51, "optB86b-vdW": 2.46}}, "activation energy with equilibrium vacancies, eV": {"against pure N": {"r²SCAN": 3.58, "PBEsol": 3.91, "RPBE": 2.86, "optB86b-vdW": 3.89}}, "binding energy of the lowest pair, eV": {"r²SCAN": 0.55, "PBEsol": 1.06, "RPBE": 0.74, "optB86b-vdW": 0.88}, "activation energy at a fixed concentration of vacancies, eV": {"r²SCAN": 1.74, "PBEsol": 1.28, "RPBE": 1.35, "optB86b-vdW": 1.44}, "r²SCAN binding energy of a pair 5.29 Å apart, partly with the quicker settings, eV": 0.02, "the path's highest hop that moves the guest": {"in which": "the guest moves 1.97 Å", "its top over the lowest pair, eV": {"r²SCAN": 0.87, "PBEsol": 1.32, "RPBE": 1.0, "optB86b-vdW": 1.19}}, "directions": "That barrier is for travel along [0 1 0] or any equivalent. A vacancy that goes further than 5.5 Å from the guest wasn't tried, and might open more directions at that barrier.", "migration barrier in all three dimensions (an upper bound), eV": {"r²SCAN": 2.37, "PBEsol": 2.42, "RPBE": 2.16, "optB86b-vdW": 2.4}, "agreement": "r²SCAN, PBEsol, RPBE and optB86b-vdW put the migration barrier from 2.09 to 2.34 eV, a spread of 11% of r²SCAN's value."}, "rates": {"about": "Each is log₁₀ of a rate in s⁻¹, as ν exp(−E/kT) with that functional's energy. ν is 15 THz, the frequency in a sine-shaped well of the limiting hop's r²SCAN height, length and mass. That leaves out the entropy and the number of equivalent hops, which can add two or more decades, and an error of 0.1 eV is 0.75 decades at 400 °C.", "one pair's passages over the highest saddle": {"100 °C": {"r²SCAN": -17.7, "PBEsol": -18.5, "RPBE": -15.0, "optB86b-vdW": -18.1}, "400 °C": {"r²SCAN": -4.0, "PBEsol": -4.4, "RPBE": -2.5, "optB86b-vdW": -4.2}, "800 °C": {"r²SCAN": 2.4, "PBEsol": 2.2, "RPBE": 3.4, "optB86b-vdW": 2.3}}}, "the lowest form, in r²SCAN": {"form": "The guest is on a site of N, 0.52 Å from its centre. Empty site: N (2.5 Å from the guest).", "guest's nearest atoms' distances, Å": {"Ti": [2.36, 2.39, 2.63], "Ta": [2.54, 2.54, 2.68, 3.02, 3.02], "N": [2.87, 2.87, 2.89, 2.89]}, "guest's Bader charge, e": -0.93, "guest's Bader volume, Å³": 18.3, "guest's moment, μB": 0.0, "relaxation volume, Å³": 17.9, "atoms around the guest (x y z from it, Å)": "Ti 0.00 0.66 2.27; Ti 0.00 -2.28 -0.71; Ta -2.43 0.43 -0.57; Ta 2.43 0.44 -0.56; Ti 0.00 2.59 -0.45; Ta 0.00 0.36 -2.66; N -2.20 0.40 1.81; N 2.20 0.40 1.81; N 2.19 -1.83 -0.48; N -2.19 -1.83 -0.48; Ta -1.81 -1.74 1.68; Ta 1.82 -1.74 1.68; N 0.00 2.63 1.76; N 0.00 -1.85 -2.66; N -2.16 2.53 -0.39; N 2.16 2.54 -0.39; N -2.14 0.36 -2.67; N 2.14 0.36 -2.66"}, "the highest saddle, in r²SCAN": {"on a hop in which": "an atom of N moves 1.79 Å", "guest's nearest atoms' distances, Å": {"N": [2.23, 2.85], "Ti": [2.41, 2.49, 2.6], "Ta": [2.49, 2.61, 2.79]}, "guest's Bader charge, e": -0.57, "guest's Bader volume, Å³": 17.6, "guest's moment, μB": 0.0, "relaxation volume, Å³": 22.5, "atoms around the guest (x y z from it, Å)": "N -0.27 -1.03 1.96; Ti 0.65 0.66 2.22; Ti 0.26 -2.33 -0.84; Ta -2.33 0.34 -0.81; Ti 0.33 2.51 -0.60; Ta 2.54 0.14 -0.61; Ta 0.26 0.23 -2.76; N -2.00 -1.93 -0.65; N 2.55 0.25 1.67; N 0.28 2.56 1.67; N -1.95 2.40 -0.62; Ta -1.94 -2.03 1.49; N 2.41 -2.00 -0.64; Ta 2.10 -1.92 1.53; Ta -1.92 2.19 1.57; N 2.42 2.32 -0.60; N 0.21 -1.95 -2.79; N -1.92 0.19 -2.85"}, "path": {"about": "Energies here are r²SCAN's with the quicker settings, over form A, which is the lowest with the final ones. These hops can be repeated without end, and each round advances the guest by 2.16 Å along [0 1 0] on average.", "forms": {"A": {"energy, eV": 0.0, "form": "The guest is on a site of N, 0.52 Å from its centre. Empty site: N (2.5 Å from the guest)."}, "B": {"energy, eV": 1.71, "form": "The guest lies off the sites, 0.79 Å from the nearest. Empty or shared sites: N (0.8 Å from the guest), Ti (1.5 Å from the guest), N (2.3 Å from the guest), N (2.4 Å from the guest). An atom of N (2.3 Å from the guest) lies off the sites, 1.96 Å from an atom of Ta. An atom of Ti (2.4 Å from the guest) lies off the sites, 1.93 Å from an atom of N."}, "C": {"energy, eV": 0.2, "form": "The guest is on a site of N, 0.46 Å from its centre. Empty site: N (2.6 Å from the guest)."}}, "hops": [{"from": "A", "to": "B", "in which": "an atom of N moves 1.61 Å", "top, eV": 2.06}, {"from": "B", "to": "C", "in which": "an atom of N moves 1.79 Å", "top, eV": 2.21}, {"from": "C", "to": "B", "in which": "an atom of N moves 1.79 Å", "top, eV": 2.21}, {"from": "B", "to": "A", "in which": "an atom of N moves 1.61 Å", "top, eV": 2.06}, {"from": "A", "to": "A", "in which": "the guest moves 1.97 Å", "top, eV": 0.84}]}, "run_times": ["r²SCAN relaxation of the perfect supercell, in our DFT code (128 atoms): 82 s on 16 vCPUs (AMD EPYC).", "r²SCAN single points at the full cutoff, on the fine mesh with a search for lower electronic states, and on the coarse mesh, in our DFT code, 2 runs (127 to 128 atoms): 733 to 827 s each on 32 vCPUs (AMD EPYC).", "single points in PBEsol, RPBE, optB86b-vdW, in our DFT code, 2 runs (127 to 128 atoms): 118 to 195 s each on 8 vCPUs (AMD EPYC).", "relaxations of a reference crystal or molecule in each functional, in our DFT code, 10 runs (1 to 8 atoms): 5 to 110 s each on 8 vCPUs (AMD EPYC).", "a search for forms and paths with the learned potential PET-OMat-S 1.0, which only proposes structures (127 atoms): 1,001 s on 8 vCPUs (AMD EPYC).", "a stretch of the search for the lowest path, which is many r²SCAN relaxations and elastic bands, in our DFT code (127 atoms): 457 s on one H100.", "r²SCAN single points at the full cutoff, on the fine mesh with a search for lower electronic states, and on the coarse mesh, in our DFT code, 8 runs (127 to 128 atoms): 45 to 56 s each on one H100.", "single points in PBEsol, RPBE, optB86b-vdW, in our DFT code, 2 runs (127 to 128 atoms): 13 to 45 s each on one H100.", "a search for single sites' forms with the learned potential PET-OMat-S 1.0, which only proposes structures, 2 runs (127 to 128 atoms): 91 to 426 s each on 4 vCPUs (AMD EPYC).", "r²SCAN relaxations of one site, in our DFT code, 2 runs (127 to 128 atoms): 235 to 265 s each on 8 vCPUs (AMD EPYC, AMD EPYC 9755)."]}